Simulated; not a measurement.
{"formula": "Mg4ZnSe5", "space_group": "R3m", "property": "Seebeck coefficient against doping and temperature", "of": {"carriers": "holes"}, "method": {"name": "Boltzmann equation at a constant relaxation time, on r²SCAN's bands with spin–orbit coupling and without rVV10", "program": "The DFT code and BoltzTraP2 26.3.1", "known_error": "In our only tests with gaps over 1 eV in r²SCAN, on three oxides and TiCoSb, whose gaps reach 2.2 eV, it fell short of all 14 measured coefficients, typically by a third. Our checks add no k-points between the lines that a note describes, so a value can occasionally be off by several times what they show, above all where many bands cross near an edge, as in a supercell."}, "notes": ["Each mass is that of one parabolic band with as many holes and the same conductivity or Seebeck coefficient.", "While one sign of carrier conducts, the coefficient depends on how the relaxation time changes with energy, and not on its length. The second set of values has scattering in proportion to the density of states, which in doped crystals missed measurements by more, nearly always falling short, and sometimes had the wrong sign.", "Doping only moves the Fermi level in the static crystal's bands, which is crude at 10²¹ per cm³. Phonon drag and polarons are left out, and whether the crystal can be so doped or so heated isn't calculated.", "The remaining notes are on the crystal's structure and ground state.", "The gap in r²SCAN+rVV10 is typically 20 to 30% too narrow, by our tests."], "caution": "Some of these results are doubtful; see the notes after them.", "values": {"net_doping_per_cm3": [1e+18, 1e+19, 1e+20, 1e+21], "seebeck_coefficient_microvolt_per_K": {"300 K": [458, 263, 105, 39], "600 K": [577, 381, 203, 91], "900 K": [663, 466, 279, 143]}, "seebeck_coefficient_with_scattering_by_density_of_states_microvolt_per_K": {"300 K": [418, 220, 41, 7], "600 K": [503, 306, 121, 23], "900 K": [568, 370, 180, 48]}, "seebeck_coefficient_by_axis_microvolt_per_K": {"a": {"300 K": [456, 260, 101, 37], "600 K": [572, 375, 198, 88], "900 K": [657, 460, 273, 140]}, "c": {"300 K": [735, 530, 274, 67], "600 K": [719, 519, 308, 126], "900 K": [756, 557, 356, 171]}}, "conductivity_over_relaxation_time_1e18_per_ohm_m_s": {"300 K": [0.03, 0.28, 2.0, 12], "600 K": [0.019, 0.19, 1.7, 11], "900 K": [0.015, 0.15, 1.4, 11]}, "conductivity_over_relaxation_time_by_axis_1e18_per_ohm_m_s": {"a": {"300 K": [0.044, 0.42, 2.9, 16], "600 K": [0.028, 0.27, 2.4, 15], "900 K": [0.021, 0.21, 2.0, 15]}, "c": {"300 K": [0.00061, 0.0067, 0.15, 3.1], "600 K": [0.002, 0.021, 0.25, 3.3], "900 K": [0.0027, 0.027, 0.29, 3.3]}}, "fermi_level_below_the_valence_band_top_eV": {"300 K": [-0.09, -0.03, 0.06, 0.25], "600 K": [-0.23, -0.11, 0.02, 0.23], "900 K": [-0.41, -0.23, -0.04, 0.2]}, "conductivity_mass_in_electron_masses": {"300 K": [0.95, 0.99, 1.4, 2.4], "600 K": [1.5, 1.5, 1.7, 2.5], "900 K": [1.9, 1.9, 2.0, 2.6]}, "seebeck_mass_in_electron_masses": {"300 K": [0.76, 0.75, 0.82, 1.3], "600 K": [0.95, 0.96, 1.1, 1.6], "900 K": [1.2, 1.2, 1.3, 1.9]}, "highest_power_factor_over_relaxation_time_1e10_W_per_m_K2_s": {"300 K": 2.8, "600 K": 9.4, "900 K": 22}, "doping_at_that_power_factor_per_cm3": {"300 K": 4e+20, "600 K": 1e+21, "900 K": 1e+21}, "seebeck_coefficient_at_that_power_factor_microvolt_per_K": {"300 K": 71, "600 K": 91, "900 K": 143}, "with_a_coefficient_of_at_least_100_microvolt_per_K": {"highest_power_factor_over_relaxation_time_1e10_W_per_m_K2_s": {"300 K": 2.4, "600 K": 9.1}, "doping_at_that_power_factor_per_cm3": {"300 K": 3e+19, "600 K": 7e+20}, "seebeck_coefficient_at_that_power_factor_microvolt_per_K": {"300 K": 166, "600 K": 101}}, "gap_of_these_bands_eV": 2.47}, "structure": {"cell": {"a": 4.146, "c": 50.966}, "sites": [["Mg", "3a", 0, 0, 0], ["Mg", "3a", 0, 0, 0.1979], ["Mg", "3a", 0, 0, 0.4011], ["Mg", "3a", 0, 0, 0.5989], ["Zn", "3a", 0, 0, 0.7994], ["Se", "3a", 0, 0, 0.1475], ["Se", "3a", 0, 0, 0.3508], ["Se", "3a", 0, 0, 0.5486], ["Se", "3a", 0, 0, 0.7514], ["Se", "3a", 0, 0, 0.9497]], "relaxed_in": "r²SCAN+rVV10", "starting_structure": "a calculated one from the Alexandria database"}, "ground_state": {"method": "r²SCAN+rVV10", "program": "dft", "energy_above_hull_meV_per_atom": 30, "magnetic_order": "none"}, "notes_on_the_results": {"notes": ["The bands have a gap of 2.47 eV, against a gap of 2.58 eV without spin–orbit coupling.", "The sums count the calculated bands' states within 1.2 eV of the band edges, with BoltzTraP2's limit on the Fermi function's argument (fd._FD_XMAX) set to 60. For the second set, our script finds the mean squared velocity at each energy in bins of 0.005 meV, on up to eight randomly shifted k-meshes.", "BoltzTraP2 interpolated the bands from 435 k-points that symmetry leaves distinct, and misses further points near the edges by about 1 meV. The crystal's lattice planes lie up to 17.0 Å apart, so each k-point near a band edge was put on a line of 16 across the zone, at right angles to those planes. As a check, the sums were repeated with lines of half as many, and with a Fourier series that is smoother from one line to the next, each time with other random shifts. That changes the given tables of Seebeck coefficients and conductivities by 2% or less, with a coefficient's size taken as at least 86 μV/K and at most 500.", "The values without an axis are for grains of all orientations side by side. It can conduct under 5% as well along c as it does at best, so the coefficient there is of little use.", "The highest power factor is sought among the dopings of 10¹⁷ to 10²¹ per cm³ that give the coefficient the carriers' own sign, and leave the Fermi level within 0.5 eV of the gap. At 600 and 900 K it is still rising at one of those limits. At 300 and 600 K its coefficient is under 100 μV/K in size, so the carriers' own conduction of heat would leave a poor thermoelectric."]}, "run_times": {"this_property": ["r²SCAN single point, 2 runs (10 atoms): 6 s (49 k-points) and 10 s (196 k-points) on 4 vCPUs (AMD EPYC 9R45).", "r²SCAN single point with band energies, 2 runs (10 atoms, 49 k-points): 6 s (bands at 3 k-points) and 13 s (bands at 28 k-points) on 4 vCPUs.", "r²SCAN+SOC single point with band energies, 3 runs (10 atoms, 49 k-points): from 15 s (bands at 24 k-points) to 20 s (bands at 36 k-points) on 16 vCPUs (AMD EPYC), summing to 51 s.", "r²SCAN+SOC single point with band energies, 2 runs (10 atoms, 49 k-points, bands at 192 k-points): 95 s to 1.7 min each on 16 vCPUs (Intel Xeon).", "BoltzTraP2, band interpolation and Boltzmann transport, 3 runs (10 atoms, 28 bands): from 35 s (223 irreducible k-points) to 60 s (435 irreducible k-points) on 4 vCPUs (AMD EPYC), summing to 2.5 min.", "Together these used 78 vCPU-minutes."]}}